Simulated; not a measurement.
{"formula": "La2CuSnSe5", "space_group": "Cmc2_1", "property": "electric field gradients and quadrupole couplings", "method": {"name": "r²SCAN+rVV10", "program": "dft", "known_error": "In our tests on 74 crystals, 83 quadrupole couplings of various elements lay typically 10% from the measured ones, and within 25% four times in five, though small ones can be far off."}, "notes": ["The gradients are for atoms at rest. Vzz is the tensor's principal value of largest size. A coupling is the size of eQVzz/h, for the isotope's tabulated quadrupole moment Q (Stone, IAEA, INDC(NDS)-0833, 2021). A site's number counts its element's sites in the structure's order.", "Spin–orbit coupling is left out, which can move the gradients at and beside Sn. In our tests it moved some heavy elements' by next to nothing, and Bi's in Bi₂Se₃ by over half."], "caution": "Some of these results are doubtful; see the notes after them.", "structure": {"cell": {"a": 4.11, "b": 17.538, "c": 12.261}, "sites": [["La", "4a", 0, 0.1155, 0], ["La", "4a", 0, 0.1179, 0.3804], ["Cu", "4a", 0, 0.4956, 0.7013], ["Sn", "4a", 0, 0.1882, 0.6851], ["Se", "4a", 0, 0.0385, 0.6244], ["Se", "4a", 0, 0.2923, 0.0254], ["Se", "4a", 0, 0.297, 0.35], ["Se", "4a", 0, 0.3533, 0.6873], ["Se", "4a", 0, 0.4934, 0.3963]], "relaxed_in": "r²SCAN+rVV10", "starting_structure": "a calculated one from the Alexandria database"}, "values": {"sites": {"La1": {"Vzz_1e21_V_per_m2": -6.03, "asymmetry": 0.97, "isotope": "139La", "quadrupole_coupling_size_MHz": 30.0, "highest_NQR_line_MHz": 5.79}, "La2": {"Vzz_1e21_V_per_m2": 6.63, "asymmetry": 0.42, "isotope": "139La", "quadrupole_coupling_size_MHz": 33.0, "highest_NQR_line_MHz": 6.95}, "Cu": {"Vzz_1e21_V_per_m2": 5.12, "asymmetry": 0.45, "Vzz_axis": "towards a neighbouring Se", "isotope": "63Cu", "quadrupole_coupling_size_MHz": 27.3, "highest_NQR_line_MHz": 14.1}, "Sn": {"Vzz_1e21_V_per_m2": -1.81, "asymmetry": 0.46}, "Se1": {"Vzz_1e21_V_per_m2": 12.7, "asymmetry": 0.17}, "Se2": {"Vzz_1e21_V_per_m2": -13.4, "asymmetry": 0.18}, "Se3": {"Vzz_1e21_V_per_m2": -14.9, "asymmetry": 0.11}, "Se4": {"Vzz_1e21_V_per_m2": 14.3, "asymmetry": 0.27}, "Se5": {"Vzz_1e21_V_per_m2": 6.49, "asymmetry": 0.2}}}, "ground_state": {"method": "r²SCAN+rVV10", "program": "dft", "energy_above_hull_meV_per_atom": 60, "magnetic_order": "none"}, "notes_on_the_results": {"notes": ["By Löwdin's projections, Cu's d orbitals hold 9.76 electrons, and dxy + dx²−y² − (dxz + dyz)/2 − dz² is +0.02, with z along the axis of Vzz. These counts move charge from anions to cations, so they compare only between sites with like neighbours, and to about 0.03 electron. A positive imbalance makes Vzz more positive, but uneven p orbitals, which aren't counted, often outweigh it.", "At La1, La2, Sn, Se1, Se2, Se3, Se4 and Se5, a coarser mesh of k-points may change the gradient by up to a quarter, or by 0.04 × 10²¹ V/m² where it is small.", "Where the asymmetry is near 1, Vzz's sign and axis say little."]}, "run_times": {"this_property": ["r²SCAN+rVV10 single point with electric field gradients, 2 runs (18 atoms): 53 s (192 k-points) and 2.2 min (540 k-points) on 16 vCPUs (Intel Xeon).", "r²SCAN+rVV10 single point (18 atoms, 192 k-points): 87 s on 16 vCPUs (Intel Xeon).", "Together these used 73 vCPU-minutes."]}}